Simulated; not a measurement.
{"series": "Guests making the same hops into vacancies of amorphous Ta₅₀C₂₅N₂₅, in which only the guest changes", "guest": "W", "host": "amorphous Ta₅₀C₂₅N₂₅", "what": "One W atom on a site of Ta, hopping into a vacancy of that site's element beside it. A real glass needn't diffuse by vacancies, which can close up, above all when it's warm.", "method": "Plane-wave PAW DFT in our DFT code, in neutral cells at the host's own lattice, with a Gaussian smearing of 0.1 eV and no vibrational terms. r²SCAN relaxed the atoms to about 0.025 eV/Å, and ran climbing-image elastic bands to 0.06, at the one k-point (¼, ¼, ¼) and without the program's default test that a top has only one unstable direction. Its energies are single points with a search for lower electronic states, on a shifted 2×2×2 mesh, with a smooth cutoff centred on 510 eV, and are extrapolated to no smearing. PBEsol and RPBE have the same structures, scaled to the host's volume in that functional, with no relaxation or search of their own, so a very low barrier can come out negative. They start from r²SCAN's state, or for a foreign guest from V to Ni afresh, with a moment on it.", "search": "The learned potential PET-MAD-S 1.6 tried 24 random vacancies, each with up to three of its nearest like atoms. 22 stayed open at both ends of a hop with a barrier, and each took its easiest such hop. r²SCAN ran 12 of them for the host's own atom, and these are among those that it confirmed. So they aren't a fair sample of all its sites, and probably favour that atom over a guest. A guest starts from that atom's band. The potential also relaxed three bowed paths for it, and r²SCAN ran the lowest that went another way, if that was about as low. Other neighbours' hops, and the vacancy's way back round the guest, weren't tried.", "definitions": "The substitution energy is that of exchanging a host atom for the guest, with both elements as reservoirs. It and the binding count from any lower state to which the host relaxed once its atom was put back (host_settled_by_eV). A vacancy's formation energy is against its own element too. The binding is positive where the guest makes the vacancy cheaper to form. The barrier is the path's top over its start. The activation over the host's own atom is the guest's barrier, less that atom's on the same hop and less the binding. An element's reference is its crystal, relaxed in each functional: body-centred cubic W; body-centred cubic Ta. A rate is (kT/h) exp(−barrier/kT), with that prefactor assumed, for a guest that is already at the start. It ignores the hop back, and so is no rate of diffusion. Neighbours lie within 0.45 Å of the sum of the two covalent radii. Charges and volumes are Bader's, and are null where the program warned of unstable basins at or beside the guest, and for Be, whose charges proved erratic. Moments are Hirshfeld's, and in a host that is otherwise no magnet a small one on the cell alone may be an artefact. atoms_near lists those within 3.6 Å of the guest, by their x, y and z from it in Å. band is at the one k-point, and gives each image's distance of the guest from its start in Å, and its energy in eV. Of the other bands, an unfinished one was usually stopped as too high, so its top is no saddle, and one to no well ends under 0.05 eV below its top. band's_warnings are the program's own codes. estimated_change_at_a_relaxed_volume_eV comes from the pressures and the bulk modulus, and isn't included in any value.", "lab_check": "This sort of host hasn't been checked. In metallic glasses, changes between guests in the main method's mean activation over the host's own atom missed those in measured activation energies of diffusion by 105% of their size.", "known_errors": "Sites differ, and one guest's barriers in one host scatter by a median 60% of their mean. A missed path leaves a barrier too high. Twice as many bowed paths from another seed moved 48 barriers by a mean of 0.000 eV (0.0% of their mean size). Going from the one k-point to the mesh moved 1309 barriers of voids and vacancies by a mean of 0.05 eV (5% of their mean size), and a 3×3×3 mesh then moved 16 voids' barriers by a mean of 0.02 eV (1% of their mean size). VASP's r²SCAN, on the same structures, differed from 23 barriers by a mean of 0.005 eV (0.5% of their mean size). The test of a top's order left 13 voids' barriers unchanged, 12 of them in metallic glasses. Three more, in trial cells of nitrides, gave no comparison, as the repeat found a lower start. No larger cell was tried.", "the_host": {"cells": "3 periodic cells with no surface, chosen from four or five for a low energy and no strong Bragg peak, though so small a cell can be partly ordered or demixed. Learned potentials quenched them from the melt (NEP89, under 1 GPa, at about 800 K/ps; PET-MAD-S 1.6 at about 400 K/ps), with springs to keep hot anions from pairing. The learned PET-MAD-S 1.6 annealed each briefly and kept whichever of 370 or more local disturbances, swaps of unlike atoms among them, lowered it, and r²SCAN relaxed it to about zero stress. Such a glass can still settle further, and a deposited film can be more porous, less pure or crystalline.", "atoms_in_a_cell": {"C": 28, "N": 28, "Ta": 56}, "in_r²SCAN_without_spin": {"density_g_cm3": 13.26, "one_cell's_rough_bulk_modulus_GPa": 240, "states_at_the_Fermi_level_per_eV_and_atom": 0.29, "mean_Bader_charges_e": {"C": -1.75, "N": -1.7, "Ta": 1.73}}}, "over_the_hops": {"on_Ta_sites": {"substitution_energy_eV": {"count": 4, "mean": {"r²SCAN": 1.29, "PBEsol": 1.13, "RPBE": 1.15}, "r²SCAN's_range": [0.52, 1.96], "r²SCAN's_standard_error": 0.32, "methods'_agreement_beyond_0.05_eV": {"on_each_member's_sign": {"agree": 4, "disagree": 0}, "on_each_pair's_order": {"agree": 6, "disagree": 0}}}, "binding_to_the_vacancy_eV": {"count": 4, "mean": {"r²SCAN": -0.11, "PBEsol": -0.12, "RPBE": -0.08}, "r²SCAN's_range": [-0.37, 0.16], "r²SCAN's_standard_error": 0.11, "methods'_agreement_beyond_0.05_eV": {"on_each_member's_sign": {"agree": 3, "disagree": 0, "too_close_to_tell": 1}, "on_each_pair's_order": {"agree": 6, "disagree": 0}}}, "barrier_eV": {"count": 4, "mean": {"r²SCAN": 1.46, "PBEsol": 1.56, "RPBE": 1.4}, "r²SCAN's_range": [1.01, 1.95], "r²SCAN's_standard_error": 0.2, "methods'_agreement_beyond_0.05_eV": {"on_each_member's_sign": {"agree": 4, "disagree": 0}, "on_each_pair's_order": {"agree": 6, "disagree": 0}}}, "activation_over_the_host's_own_atom_eV": {"count": 4, "mean": {"r²SCAN": 0.22, "PBEsol": 0.35, "RPBE": 0.23}, "r²SCAN's_range": [-0.38, 0.57], "r²SCAN's_standard_error": 0.21, "methods'_agreement_beyond_0.05_eV": {"on_each_member's_sign": {"agree": 4, "disagree": 0}, "on_each_pair's_order": {"agree": 6, "disagree": 0}}}}}, "hops": [{"hop": 1, "cell": 1, "between_sites_of": "Ta", "barrier_eV": {"r²SCAN": 1.95, "PBEsol": 2.2, "RPBE": 1.95}, "end_over_start_eV": {"r²SCAN": 0.06, "PBEsol": -0.15, "RPBE": 0.13}, "substitution_energy_eV": {"r²SCAN": 0.52, "PBEsol": 0.45, "RPBE": 0.45}, "binding_to_the_vacancy_eV": {"r²SCAN": -0.16, "PBEsol": -0.15, "RPBE": -0.14}, "activation_over_the_host's_own_atom_eV": {"r²SCAN": 0.57, "PBEsol": 0.77, "RPBE": 0.56}, "barrier_of_the_host's_own_atom_eV": {"r²SCAN": 1.54, "PBEsol": 1.58, "RPBE": 1.54}, "vacancy's_formation_energy_with_no_guest_eV": {"r²SCAN": 2.7, "PBEsol": 3.16, "RPBE": 2.43}, "log10_of_the_hop's_rate_per_s": {"100 °C": {"r²SCAN": -13.4, "PBEsol": -16.8, "RPBE": -13.5, "spread": 3.4}, "400 °C": {"r²SCAN": -1.4, "PBEsol": -3.3, "RPBE": -1.5, "spread": 1.9}}, "in_r²SCAN": {"with_no_vacancy": {"distance_from_the_site_Å": 0.0, "neighbours": {"C": {"count": 3, "shortest_Å": 2.05, "mean_Å": 2.14}, "Ta": {"count": 11, "shortest_Å": 2.77, "mean_Å": 3.07}}, "charge_e": 0.39, "volume_Å³": 17.1, "moment_μB": 0.0}, "at_the_start": {"neighbours": {"C": {"count": 3, "shortest_Å": 2.04, "mean_Å": 2.12}, "Ta": {"count": 10, "shortest_Å": 2.74, "mean_Å": 3.11}}, "charge_e": 0.61, "volume_Å³": 17.7, "moment_μB": 0.0, "atoms_near": "C 0.35 -1.11 -1.68; C 0.88 1.82 0.52; C -1.91 -1.05 0.49; Ta -2.55 0.79 -0.59; Ta -1.63 0.06 2.38; Ta 0.82 -2.74 -0.50; Ta -0.05 0.57 -2.90; Ta 1.60 0.86 2.40; Ta -0.06 2.84 -1.18; Ta -1.83 -2.10 -1.56; Ta -0.77 2.74 1.62; N -1.74 1.98 -2.16; Ta 1.66 -2.09 2.21; C -2.71 1.69 1.43; Ta -1.39 -2.81 1.72"}, "at_the_top": {"neighbours": {"C": {"count": 2, "shortest_Å": 2.0, "mean_Å": 2.02}, "Ta": {"count": 9, "shortest_Å": 2.76, "mean_Å": 3.26}}, "charge_e": 0.42, "volume_Å³": 21.7, "moment_μB": 0.3, "cell's_moment_μB": 0.2, "moment's_size_in_each_method_μB": {"r²SCAN": 0.3, "PBEsol": 0.0, "RPBE": 0.0}, "atoms_near": "C -0.70 -1.03 -1.57; C -0.06 2.00 0.36; Ta 0.79 0.86 2.50; Ta -0.01 -2.73 -0.48; Ta 0.81 -2.05 2.18; Ta -0.78 0.58 -3.03; C -2.92 -1.20 0.54; Ta -2.34 0.02 2.24; C 0.54 2.02 -2.74; N -2.39 1.65 -1.94; N 1.81 -2.96 0.40; Ta -3.40 0.62 -0.54; Ta -1.51 2.77 1.54; N 2.96 -0.29 -1.99"}, "moving_most_across_the_top": "the guest", "at_the_end": {"neighbours": {"C": {"count": 2, "shortest_Å": 2.02, "mean_Å": 2.05}, "N": {"count": 2, "shortest_Å": 2.05, "mean_Å": 2.08}, "Ta": {"count": 9, "shortest_Å": 2.94, "mean_Å": 3.3}}, "charge_e": 1.55, "volume_Å³": 15.3, "moment_μB": 0.0}, "jump_Å": 2.61, "neighbours_left_behind": 9, "other_atoms_that_moved_over_1_Å": [], "band": [[0.0, 0.0], [0.1, 0.26], [0.8, 1.95], [1.5, 1.41], [1.9, -0.01], [2.0, -0.16], [2.2, 0.19], [2.6, 0.03]], "band's_warnings": ["neb_end_point"], "moved_with_spin": false, "rise_in_the_cell's_pressure_from_start_to_top_GPa": 0.93, "estimated_change_at_a_relaxed_volume_eV": {"barrier": 0.01}}}, {"hop": 2, "cell": 2, "between_sites_of": "Ta", "barrier_eV": {"r²SCAN": 1.01, "PBEsol": 1.07, "RPBE": 0.88}, "end_over_start_eV": {"r²SCAN": -0.6, "PBEsol": -0.66, "RPBE": -0.57}, "substitution_energy_eV": {"r²SCAN": 1.66, "PBEsol": 1.49, "RPBE": 1.5}, "binding_to_the_vacancy_eV": {"r²SCAN": -0.37, "PBEsol": -0.4, "RPBE": -0.27}, "activation_over_the_host's_own_atom_eV": {"r²SCAN": 0.27, "PBEsol": 0.36, "RPBE": 0.24}, "barrier_of_the_host's_own_atom_eV": {"r²SCAN": 1.11, "PBEsol": 1.12, "RPBE": 0.91}, "vacancy's_formation_energy_with_no_guest_eV": {"r²SCAN": 2.4, "PBEsol": 2.93, "RPBE": 2.15}, "log10_of_the_hop's_rate_per_s": {"100 °C": {"r²SCAN": -0.7, "PBEsol": -1.6, "RPBE": 1.0, "spread": 2.6}, "400 °C": {"r²SCAN": 5.6, "PBEsol": 5.1, "RPBE": 6.5, "spread": 1.4}}, "in_r²SCAN": {"with_no_vacancy": {"distance_from_the_site_Å": 0.1, "neighbours": {"C": {"count": 4, "shortest_Å": 2.21, "mean_Å": 2.32}, "N": {"count": 2, "shortest_Å": 2.14, "mean_Å": 2.19}, "Ta": {"count": 10, "shortest_Å": 2.7, "mean_Å": 3.18}}, "charge_e": 1.31, "volume_Å³": 13.4, "moment_μB": 0.0}, "at_the_start": {"neighbours": {"C": {"count": 4, "shortest_Å": 2.08, "mean_Å": 2.27}, "N": {"count": 2, "shortest_Å": 2.18, "mean_Å": 2.48}, "Ta": {"count": 9, "shortest_Å": 2.83, "mean_Å": 3.29}}, "charge_e": 1.45, "volume_Å³": 14.8, "moment_μB": 0.0, "atoms_near": "C 0.34 1.51 -1.39; C 1.12 -1.10 -1.43; N -1.94 -0.74 -0.65; C 0.51 1.36 1.64; C 0.40 -2.51 0.82; N -1.87 -0.83 1.88; Ta -0.74 -2.56 -0.96; Ta -0.17 -0.15 -2.93; Ta -2.56 1.33 -0.96; Ta -0.02 3.05 0.26; Ta -1.69 1.19 2.29; C 1.29 2.64 -1.51; Ta 1.58 0.35 3.13"}, "at_the_top": {"neighbours": {"C": {"count": 5, "shortest_Å": 2.05, "mean_Å": 2.38}, "Ta": {"count": 8, "shortest_Å": 2.89, "mean_Å": 3.24}}, "charge_e": 1.36, "volume_Å³": 16.6, "moment_μB": 0.6, "cell's_moment_μB": 0.4, "moment's_size_in_each_method_μB": {"r²SCAN": 0.6, "PBEsol": 0.0, "RPBE": 0.0}, "atoms_near": "C 0.33 -0.81 -1.85; C -0.53 -2.05 0.51; C -0.29 1.77 1.31; C -0.50 1.93 -1.77; C 2.41 -1.27 0.44; Ta -1.63 -2.01 -1.29; Ta 0.95 -1.96 1.95; Ta 1.38 -2.48 -1.03; Ta 0.71 0.71 2.86; N -3.00 -0.24 -1.13; N -2.81 -0.42 1.53; Ta -0.99 0.30 -3.20; Ta -0.90 3.34 -0.08; Ta -2.54 1.55 1.92"}, "moving_most_across_the_top": "the guest", "at_the_end": {"neighbours": {"C": {"count": 5, "shortest_Å": 2.02, "mean_Å": 2.29}, "Ta": {"count": 10, "shortest_Å": 3.04, "mean_Å": 3.39}}, "charge_e": 1.49, "volume_Å³": 16.1, "moment_μB": 0.0}, "jump_Å": 2.12, "neighbours_left_behind": 7, "other_atoms_that_moved_over_1_Å": [], "band": [[0.0, 0.0], [0.4, 0.47], [1.1, 0.96], [1.6, 0.7], [2.0, 0.01], [2.1, -0.49], [2.1, -0.69]], "moved_with_spin": false, "rise_in_the_cell's_pressure_from_start_to_top_GPa": 0.42, "estimated_change_at_a_relaxed_volume_eV": {"barrier": 0.01}}}, {"hop": 3, "cell": 2, "between_sites_of": "Ta", "barrier_eV": {"r²SCAN": 1.34, "PBEsol": 1.34, "RPBE": 1.32}, "end_over_start_eV": {"r²SCAN": 0.28, "PBEsol": 0.11, "RPBE": 0.27}, "substitution_energy_eV": {"r²SCAN": 1.01, "PBEsol": 0.86, "RPBE": 0.88}, "binding_to_the_vacancy_eV": {"r²SCAN": -0.08, "PBEsol": -0.03, "RPBE": -0.07}, "activation_over_the_host's_own_atom_eV": {"r²SCAN": 0.43, "PBEsol": 0.55, "RPBE": 0.45}, "barrier_of_the_host's_own_atom_eV": {"r²SCAN": 0.99, "PBEsol": 0.83, "RPBE": 0.94}, "vacancy's_formation_energy_with_no_guest_eV": {"r²SCAN": 2.45, "PBEsol": 3.0, "RPBE": 2.22}, "log10_of_the_hop's_rate_per_s": {"100 °C": {"r²SCAN": -5.2, "PBEsol": -5.2, "RPBE": -5.0, "spread": 0.2}, "400 °C": {"r²SCAN": 3.1, "PBEsol": 3.1, "RPBE": 3.2, "spread": 0.1}}, "in_r²SCAN": {"with_no_vacancy": {"distance_from_the_site_Å": 0.1, "neighbours": {"C": {"count": 3, "shortest_Å": 2.01, "mean_Å": 2.18}, "N": {"count": 1, "shortest_Å": 2.1, "mean_Å": 2.1}, "Ta": {"count": 11, "shortest_Å": 2.72, "mean_Å": 3.12}}, "charge_e": 0.85, "volume_Å³": 15.8, "moment_μB": 0.0}, "at_the_start": {"neighbours": {"C": {"count": 3, "shortest_Å": 2.03, "mean_Å": 2.13}, "N": {"count": 1, "shortest_Å": 2.08, "mean_Å": 2.08}, "Ta": {"count": 10, "shortest_Å": 2.9, "mean_Å": 3.19}}, "charge_e": 1.14, "volume_Å³": 16.4, "moment_μB": 0.0, "atoms_near": "C -1.33 -0.29 -1.50; C -1.38 0.50 1.42; N 1.23 0.59 1.58; C 1.61 0.58 -1.55; Ta -2.85 -0.53 0.04; Ta 2.55 1.61 0.13; Ta -0.15 -0.54 3.01; Ta 0.52 -0.65 -2.96; Ta 2.70 -1.26 -0.85; C 1.12 -2.52 -1.70; Ta -1.11 -2.58 -1.63; Ta 2.42 -1.03 1.91; Ta 0.70 -3.17 0.42; C -2.79 0.72 1.91; Ta 0.77 2.46 -2.34; Ta -1.99 2.14 -1.95; N 0.94 -2.38 2.44"}, "at_the_top": {"neighbours": {"C": {"count": 3, "shortest_Å": 2.06, "mean_Å": 2.28}, "N": {"count": 1, "shortest_Å": 2.17, "mean_Å": 2.17}, "Ta": {"count": 11, "shortest_Å": 2.88, "mean_Å": 3.31}}, "charge_e": 1.17, "volume_Å³": 15.6, "moment_μB": 0.0, "atoms_near": "C -0.65 1.74 -0.90; C -1.22 -1.28 1.13; N 1.47 -1.31 0.91; C 2.07 1.29 1.10; Ta -1.58 0.29 -2.39; Ta 2.90 -0.23 -0.42; C -0.94 -2.07 -1.87; Ta -1.30 0.29 2.63; Ta 1.16 0.72 -2.89; N -0.82 2.24 2.15; C 2.10 -1.15 -2.17; C -2.61 -1.07 1.62; Ta -2.34 -2.24 -0.40; N -3.22 -0.33 -1.01; Ta 0.10 -2.33 2.48; Ta 2.22 -0.14 2.59; Ta -3.01 1.66 -0.27; Ta 2.12 2.76 -0.29; C -3.17 0.42 1.61"}, "moving_most_across_the_top": "the guest", "at_the_end": {"neighbours": {"C": {"count": 3, "shortest_Å": 2.11, "mean_Å": 2.16}, "N": {"count": 2, "shortest_Å": 2.16, "mean_Å": 2.19}, "Ta": {"count": 10, "shortest_Å": 2.77, "mean_Å": 3.21}}, "charge_e": 1.35, "volume_Å³": 14.3, "moment_μB": 0.0}, "jump_Å": 2.53, "neighbours_left_behind": 8, "other_atoms_that_moved_over_1_Å": [], "band": [[0.0, 0.0], [0.5, 0.35], [1.1, 0.66], [1.4, 0.84], [1.9, 1.38], [2.3, 0.84], [2.5, 0.4]], "moved_with_spin": false, "rise_in_the_cell's_pressure_from_start_to_top_GPa": -0.16, "estimated_change_at_a_relaxed_volume_eV": {"barrier": -0.01}}}, {"hop": 4, "cell": 3, "between_sites_of": "Ta", "barrier_eV": {"r²SCAN": 1.53, "PBEsol": 1.62, "RPBE": 1.45}, "end_over_start_eV": {"r²SCAN": -1.08, "PBEsol": -1.16, "RPBE": -1.08}, "substitution_energy_eV": {"r²SCAN": 1.96, "PBEsol": 1.72, "RPBE": 1.78}, "binding_to_the_vacancy_eV": {"r²SCAN": 0.16, "PBEsol": 0.1, "RPBE": 0.17}, "activation_over_the_host's_own_atom_eV": {"r²SCAN": -0.38, "PBEsol": -0.27, "RPBE": -0.34}, "barrier_of_the_host's_own_atom_eV": {"r²SCAN": 1.76, "PBEsol": 1.78, "RPBE": 1.61}, "vacancy's_formation_energy_with_no_guest_eV": {"PBEsol": 3.62, "RPBE": 2.88}, "log10_of_the_hop's_rate_per_s": {"100 °C": {"r²SCAN": -7.8, "PBEsol": -9.0, "RPBE": -6.6, "spread": 2.4}, "400 °C": {"r²SCAN": 1.7, "PBEsol": 1.0, "RPBE": 2.3, "spread": 1.3}}, "in_r²SCAN": {"with_no_vacancy": {"distance_from_the_site_Å": 0.0, "neighbours": {"C": {"count": 1, "shortest_Å": 2.3, "mean_Å": 2.3}, "N": {"count": 5, "shortest_Å": 2.1, "mean_Å": 2.15}, "Ta": {"count": 7, "shortest_Å": 2.86, "mean_Å": 3.01}}, "charge_e": 1.68, "volume_Å³": 12.9, "moment_μB": 0.0}, "at_the_start": {"neighbours": {"C": {"count": 1, "shortest_Å": 1.98, "mean_Å": 1.98}, "N": {"count": 4, "shortest_Å": 1.92, "mean_Å": 2.15}, "Ta": {"count": 8, "shortest_Å": 2.75, "mean_Å": 3.34}}, "charge_e": 1.98, "volume_Å³": 12.8, "moment_μB": 0.0, "atoms_near": "N 1.59 -0.54 0.94; N -1.05 -1.63 0.25; C -1.08 1.01 1.31; N -0.31 1.34 -1.58; N 1.23 -1.53 -1.70; Ta -0.40 2.72 0.16; Ta 3.02 -0.41 -0.57; Ta -0.54 -2.75 -1.51; N -2.07 -1.24 -2.16; Ta -3.05 -1.41 -0.15; Ta 1.63 2.13 -2.15; Ta 1.73 -2.54 1.78"}, "at_the_top": {"neighbours": {"C": {"count": 1, "shortest_Å": 1.98, "mean_Å": 1.98}, "N": {"count": 2, "shortest_Å": 1.95, "mean_Å": 1.98}, "Ta": {"count": 9, "shortest_Å": 2.64, "mean_Å": 3.37}}, "charge_e": 1.37, "volume_Å³": 17.2, "moment_μB": 0.6, "cell's_moment_μB": 0.6, "moment's_size_in_each_method_μB": {"r²SCAN": 0.6, "PBEsol": 0.0, "RPBE": 0.2}, "atoms_near": "N 1.71 -0.91 0.23; C -1.68 0.87 0.56; N -1.01 -1.66 -0.50; Ta -0.61 2.46 -0.73; N -0.64 1.36 -2.50; Ta 2.76 -0.02 1.69; Ta 2.90 -0.68 -1.43; N 1.23 -1.81 -2.52; Ta -3.00 -1.30 -0.86; C 1.35 -1.50 2.72; Ta 1.63 -2.80 1.05; Ta -1.59 2.10 2.30; Ta 1.23 2.62 2.03"}, "moving_most_across_the_top": "the guest", "at_the_end": {"neighbours": {"C": {"count": 2, "shortest_Å": 2.06, "mean_Å": 2.18}, "N": {"count": 3, "shortest_Å": 2.01, "mean_Å": 2.11}, "Ta": {"count": 10, "shortest_Å": 2.91, "mean_Å": 3.22}}, "charge_e": 1.48, "volume_Å³": 13.9, "moment_μB": 0.0}, "jump_Å": 2.07, "neighbours_left_behind": 6, "other_atoms_that_moved_over_1_Å": [], "band": [[0.0, 0.0], [0.2, 0.34], [0.9, 1.39], [1.5, 0.61], [1.9, -0.54], [2.1, -1.12], [2.1, -1.15]], "moved_with_spin": false, "rise_in_the_cell's_pressure_from_start_to_top_GPa": 0.65, "estimated_change_at_a_relaxed_volume_eV": {"barrier": 0.01}}}], "run_times": ["r²SCAN relaxations and elastic bands in our DFT code, for a hop into a vacancy, 8 runs (111 atoms): 31 to 46 s each on one H200.", "searches for lower electronic states, and single points in r²SCAN, PBEsol and RPBE, in our DFT code, 10 runs (111 to 112 atoms): 37 to 133 s each on one H200.", "a search for paths on the learned potential PET-MAD-S 1.6, 4 runs (111 atoms): 923 to 1,097 s each on 4 vCPUs (AMD EPYC).", "r²SCAN relaxations in our DFT code, of a guest on the host's site, 4 runs (112 atoms): 175 to 242 s each on 8 vCPUs (AMD EPYC).", "searches for lower electronic states, and single points in r²SCAN, PBEsol and RPBE, in our DFT code, 4 runs (112 atoms): 873 to 1,352 s each on 16 vCPUs (AMD EPYC).", "r²SCAN relaxation of an element's crystal in our DFT code, 2 runs (1 atoms): 9 to 11 s each on 8 vCPUs (AMD EPYC).", "PBEsol relaxation of an element's crystal in our DFT code, 2 runs (1 atoms): 7 to 8 s each on 8 vCPUs (AMD EPYC).", "RPBE relaxation of an element's crystal in our DFT code, 2 runs (1 atoms): 8 to 9 s each on 8 vCPUs (AMD EPYC).", "searches for lower electronic states, and single points in r²SCAN, PBEsol and RPBE, in our DFT code (112 atoms): 44 s on one H100."]}